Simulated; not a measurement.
{"film": "Ni", "face": "Ni(111)", "precursor": "Ni(acac)2", "co_reactants": ["H2O"], "abbreviations": {"Hacac": "acetylacetone (enol), C5H8O2", "acac": "acetylacetonate, C5H7O2"}, "about": "A calculated cycle of thermal atomic layer deposition (ALD), in growth on one face of the film itself, so it says nothing of nucleation on another material. Its values are calculated, and use a measurement only where they say so. The precursor and the process may never have been tried, and volatility wasn't calculated. * marks an adsorbed species, (g) a gas and (s) a solid. Formulas show which atoms are joined, and no multiple bonds.", "caveat": "In rev-vdW-DF2's tests of this slab with Cl, CO and an adatom, a finer k-mesh than the energies' moved an energy of adsorption by up to 0.01 eV (0.8%), a wider cell (where the site was the same) by 0.007 eV (0.4%), and more held layers by 0.01 eV (0.6%), where the percentages are of those energies' mean size. r²SCAN+rVV10 makes the clean slab a stronger magnet than rev-vdW-DF2 does (0.81 μB an atom against 0.65), and can stand apart on it: counted from CH₄ and H₂, it puts a C atom 0.48 eV higher, against at most 0.13 on the pure metals without spin.", "series": ["Thermal ALD on Ni(111) with H2O, in which the metal's precursor changes", "Thermal ALD on Ni(111) from Ni(acac)2, in which the co-reactant changes", "Thermal ALD from Ni(acac)2 and H2O, in which the film or its face changes"], "conditions": "Ni(acac)2 at 10 Pa for 2 s, then H2O at 100 Pa for 10 s, each followed by 5 s in vacuum.", "method": {"slab": "The slab was cut from the crystal at rev-vdW-DF2's lattice (a = 3.497 Å), and is 6.1 Å thick, with its lowest 50% of atoms held. It's a magnet in rev-vdW-DF2, with up to 0.7 μB on an atom, and the learned potentials that proposed its structures take no spin.", "dft": "Plane-wave PAW DFT in our DFT code. Each adsorbed fragment and each step was calculated alone on a slab about 11 to 14 Å wide. Learned potentials proposed poses and paths, and rev-vdW-DF2 gave the structures and the adsorbates' harmonic vibrations. r²SCAN+rVV10, optB88-vdW and RPBE are single points on those. optB88-vdW is close kin to rev-vdW-DF2, so their agreement shows little. RPBE has no dispersion, and can leave a molecule unbound on those structures, which acts as a false barrier to its landing, so its kinetics means little for bulky precursors.", "network": "The steps were listed by rule: the loss of each ligand, the scissions of small fragments, chosen transfers of H and of ligands, and the ways to volatile products. A step outside that list may be faster. A metal complex or silane that any of our cycles doses is taken only in the pose in which it lands, even where a step makes it on the face. Some have a form that is lower by 0.2 to about 2 eV, so such a step can be far too slow. A larger ligand breaks down only by the one or two routes that a rough search with the learned potential PET-MAD found easiest, and takes H in one order. That choice matters: for one Ru precursor, adding other cycles' carbon fragments cut the growth 7 to 600 times, and the precursor's own deposition thousands of times.", "rates": "Harmonic transition-state theory, on the adsorbates' own modes less a saddle's lowest, with those under 50 cm⁻¹ raised to that, and ideal gases with their full entropy. There's no tunnelling, and equivalent paths count once. Diffusion and a molecule's landing in its adsorbed state are assumed to have no barrier. An atom joins or leaves a solid, with no barrier, as a bare adatom. On a flat face a lone one usually lies well above the solid, so the last ligand may leave more easily at a real step or island. A metal atom can also do so with one of the face's O, as at a kink, and in a further run with one halogen. Either can give etching, which may or may not be real. Where DFT's layers of a compound film's own elements, or of Al or Zn, gather into islands, atoms also pass straight between those and the solids, which can speed etching as well as growth, though a step's values are a lone adatom's. Other atoms first have to leave theirs.", "simulation": "Our own mean-field rate equations, with 15 sites a nm² and nothing fitted to measurements, ran from the clean face for up to 100 cycles. Residues can go on building up for thousands, so even a growth that isn't marked as still changing may later fall, or stop. By-products never return, one with a metal, Si or B but no C or H leaves no faster than its vapour pressure in that functional allows (where it isn't also a reactant, and the calculated solids and 100 Pa of O2 can make it up; RPBE's is often many powers of ten above the others', and can give false etching), and the face keeps its structure. In a cycle, residues stay on top and block the face, and a solid that their chemical potentials favour is only noted. The precursor was also run by itself, on the steps that all its cycles on this face share, and once more with its metal's carbides, nitrides, oxides and phosphides free to grow and one atomic layer of the film within reach. Any carbon of its own can also become graphite, with no barrier, in a third such run, and in no other. In those three its own O, and its N except on a nitride, are crowded as its other fragments are. No other solid has a surface of its own, so the model can miss the growth of an oxide that ends a real window. The cycles ended sooner only where they repeated exactly, or were very slow to integrate. Any others are marked as still changing if their deposit varied by over 5% plus 0.005 atoms a nm² in the last 30, unless they swing. A swing's mean can depend on the time steps. Bare foreign adatoms that are under 1e-20 a site name no solid, unless the face also holds islands of them, or bare carbon chains.", "crowding": "A fragment's binding weakens as in DFT's layers of it, or of one with the same two or more atoms other than H, and steeply beyond the densest, which a small cell can make too sharp for a large ligand. Any other, and NH3, is raised by the layer's spreading pressure times its van der Waals footprint, and if it's volatile by at most its binding. Any attraction in DFT's layers is left out, unless single atoms gather into islands. A gas with a calculated vapour pressure counts as volatile above 1e-4 Pa, a sharp switch that can itself start or stop the growth. Only this cycle's own layers lend their curves, so another cycle on this face may crowd the same fragment differently. A molecule that may lie on top of the layer takes almost no room, so one that evaporates slowly can pile up past a layer. A metal complex's saddle is raised as its reactants are, and any other by the mean of its two sides. There are no hydrogen bonds between unlike species, so NH3 and H2O are hindered too much. In 5678 of our rev-vdW-DF2 calculations of a fragment or a saddle in a layer of another, made after this rule was chosen, the mean rise was 0.52 eV, and 0.80 eV by this rule, whose mean error was 0.50 eV (77% of the rises' mean size). 40% of those layers were of O, CO, Cl or F, and 75% on pure metals. A full layer can jam, since a step's products need their whole size in it, which can give a false lack of growth. Growth can be very sensitive to those sizes: making one residue 7% smaller cut one cycle's a hundredfold, and giving fragments that differ only in H their own sizes, in place of one, moved some onsets by over 200 K, in several functionals alike. The model also assumes that H crowds only H, that bare metal atoms crowd only each other, that a co-reactant's own O, N, halogen, Si, B, Al or Zn species crowd only each other (but for O beside a halide or oxide precursor), and that all the rest crowd each other. In DFT's layers those groups do crowd each other. The assumption stands in for a real layer's defects and for reactions on top of it, so the groups' amounts can add up to more than a real face holds. One further run has a single group. Where a layer was calculated in two cells, and its lone fragment binds more strongly in the wider one than in the narrower, that gain is left out, as is any smaller repulsion."}, "checks_against_measurements": ["This model missed our pass mark against published processes (70% of each outcome right, and temperatures within 50 K, better than guessing their median and 75% in order). So did an earlier version, whose cases guided its changes. It ran at its own doses, on flat faces, and is fitted to no case, but wasn't built blind to any. Growth counted, self-limited or not, at any temperature that the paper tried, unless one foreign solid stayed favoured. The figures are rev-vdW-DF2's. Its new cases are too few for a pass. Of 6 processes that grew the metal, it grew it in 3, but all of those are just old cases with one more dose. In 6 that grew an oxide or a nitride, it grew no metal, but nothing else either. For 7 precursors, its temperatures of decomposition were a mean 219 K from the published ones (42% of the absolute temperature; +162 K with its sign), or 120 K (23%; +40 K) if their carbon can become graphite, against 85 K for guessing their median. Many of the published ones are only upper bounds, and one is disputed. On the old cases, which are no test of the changes, it grew the metal in 19 of the 24 that did (RPBE in 4, and rev-vdW-DF2 in 2 if every adsorbate crowds every other), and wrongly in 3 of the 11 that didn't. It was off by 78 K (16%; +58 K) in 18 lowest reported temperatures of growth, against 47 K for guessing, and by 267 K (50%; +255 K) in 8 of decomposition, or 126 K (24%; +37 K) with graphite, against 86 K. Temperatures outside 50 to 650 °C count as those ends, and without graphite 9 of the 15 precursors didn't decompose below 650 °C. Most of the processes that grew the metal burn the ligands of Ru, Rh or Ir, and none confirms the model's growth from a chloride, or of a silicide or an aluminide.", "The model also missed our pass mark on published processes for Co, Cu, Ni, Pt, W and four nitrides, with no silicide or aluminide among them. They were listed beforehand, but the model was then changed after runs on closely related cycles, and a few weren't calculated. In rev-vdW-DF2 it grew the metal in 13 of 15 that did (7 if every adsorbate crowds every other, and 4 in RPBE), though two of those were only a Cu precursor's own decomposition. The count stayed at 13 until more of nitrogen's steps were added, which made it 14, but that came after these results had been seen, so the gain is no test. It grew the metal in just 2 of 12 more that had been set aside as poorer tests. It grew a conducting nitride in 2 of 10 that did, and only from 450 °C. Of 28 that gave an oxide, another nitride or nothing, it wrongly grew the conductor in 11 (4 with that crowding), and nothing in 14. With O₂ or O₃ as the only co-reactant, all 12 processes of Co, Cu, Ni and W really gave oxides, but it gave the metal in 7. It was off by a mean 122 K (23% of the absolute temperature; +89 K with its sign) in 11 lowest reported temperatures of growth, most of all on the nitrides, against 79 K for guessing their median. In 11 temperatures of decomposition, many only bounds and none on Cu or Ni, it was off by 264 K (51%; +264 K), or 135 K (26%; +84 K) with graphite, against 66 K. Those figures count as 650 °C the 2 that didn't grow below that, and the 7 that didn't decompose (1 with graphite).", "Against the tabulated enthalpies of 26 whole reactions of 12 precursors (halides, carbonyls and RuO₄), for each molecule of precursor, the mean absolute error was 1.57 eV (47% of the mean size) in rev-vdW-DF2, 1.59 (47%) in r²SCAN+rVV10, 1.94 (57%) in optB88-vdW and 1.76 (52%) in RPBE. Every one was too far uphill in every method, so the methods' spread doesn't show this error. VASP repeated three of them in all but RPBE, and was a further 0.05 to 0.36 eV uphill (2% to 13% of the error). In rev-vdW-DF2, 93 differences between them of over 0.3 eV (5.1 on average) were 15% off, and 95% had the right sign. So rev-vdW-DF2 missed our pass mark (0.5 eV and 15%). For 3 that burn two precursors' ligands, the mean absolute error was 5.53 eV (8.9% of the mean size) in rev-vdW-DF2, 4.46 (7.1%) in r²SCAN+rVV10, 5.67 (9.1%) in optB88-vdW and 4.88 (7.8%) in RPBE. So rev-vdW-DF2 missed our pass mark (the same).", "Against 15 barriers of small molecules on Ru, Rh, Ir and NiAl, derived from measurements (three are those of functionals that match molecular beams, one of them RPBE), the mean absolute error was 0.41 eV (46% of the mean size) in rev-vdW-DF2, 0.50 (55%) in r²SCAN+rVV10, 0.35 (39%) in optB88-vdW and 0.16 (18%) in RPBE. On average rev-vdW-DF2 put the 7 from the gas 0.56 eV (77%) too low, the 5 splittings on the surface 0.29 eV (31%) too low and the 3 recombinations 0.28 eV (22%) too high. In rev-vdW-DF2, 29 differences between them of over 0.2 eV (0.87 on average) were 58% off, and 86% had the right sign. So rev-vdW-DF2 missed our pass mark (0.2 eV and 25%, with differences under 50% off and 85% right in sign). RPBE met it. Trends between faces are barely tested. No measured case had a halogen, a precursor or a large ligand, or was on Mo or a silicide.", "Against 9 binding energies of H, O and small molecules on Ru, Rh and Ir, derived from measurements, the mean absolute error was 0.33 eV (29% of the mean size) in rev-vdW-DF2, 0.49 (43%) in r²SCAN+rVV10, 0.33 (29%) in optB88-vdW and 0.29 (25%) in RPBE. In rev-vdW-DF2, all of them were too strong. RPBE's error is mostly that of NH₃ and two alkanes, which it binds too weakly or not at all. In rev-vdW-DF2, 7 differences between them of over 0.2 eV (0.61 on average) were 25% off, and 100% had the right sign. So rev-vdW-DF2 missed our pass mark (0.2 eV and 25%, with differences under 50% off and 85% right in sign). Trends between faces are barely tested. No measured case had a halogen, a precursor or a large ligand, or was on Mo or a compound."], "this_network": {"fragments": 49, "steps": {"with a saddle": 75, "with no saddle on their lowest proposed path": 1}, "layers": 11}, "how_steps_are_given": "Each functional's list is the reaction energy and the barrier (electronic, in eV), and log10 of the rate constant per second at 200, 300 and 400 °C. All are for the bare face, and count from reactants that lie apart, so crowding changes them. A rate is the constant times each reactant's coverage, and a landing's is for one site at its dose's pressure. The bonds and the prefactor are rev-vdW-DF2's, and the prefactor goes with the electronic barrier at 300 °C. The lists of fastest steps rank only scissions, chosen transfers and desorption, and not additions or most other reverse steps, which may be faster.", "cycle": {"simulation": "rev-vdW-DF2's at 325 °C", "outcome": "self-limited growth", "its last cycle's balance for each Ni atom, to two figures, without traces but with side reactions, which an endless supply of gas can make huge": "Ni(acac)2(g) + 12 H2O(g) → Ni(s) + 5.8 CO2(g) + 4.1 CO(g) + 19 H2(g)", "route": "One closed route along that cycle's net flows, for one unit of Ni. Others run beside it, so its net reaction needn't be the balance.", "net": {"reaction": "Ni(acac)2(g) + 16 H2O(g) → Ni(s) + 10 CO2(g) + 23 H2(g)", "electronic energy, and free energy at 200, 300 and 400 °C with each gas at 1 bar, in eV": {"rev-vdW-DF2": [8.68, -3.99, -5.76, -7.58], "r²SCAN+rVV10": [10.83, -1.84, -3.6, -5.43], "optB88-vdW": [7.93, -4.74, -6.5, -8.33], "RPBE": [7.34, -5.34, -7.1, -8.93]}, "agreement": "The functionals agree on the sign at 300 °C, where they differ by up to 3.50 eV, or 61% of its mean size.", "by_other_methods": {"about": "Enthalpy at 298 K, partly from measurement. The gases and the solid's free atoms are in each method, in Gaussians, with rev-vdW-DF2's vibrations. The atoms condense by their elements' measured enthalpies of sublimation (CRC Handbook, 2000), and a compound forms from its elements in rev-vdW-DF2. It has no spin–orbit coupling, whose lowering of a heavy atom would put deposition further downhill. No rate or simulation uses it. Against the tabulated enthalpies of 12 reductions of gaseous halides and oxides by H₂, the mean absolute error was 0.46 eV (20% of the mean size) in ωB97M-V, 0.55 (23%) in ωB97M(2) and 0.35 (15%) in CCSD(T). So ωB97M-V missed our pass mark (0.5 eV and 15%). On the 26 reactions by which the slabs' methods were checked, the mean absolute error was 0.72 eV (21% of the mean size) in ωB97M-V, 0.85 (25%) in ωB97M(2) and 0.32 (9.4%) in CCSD(T). On the 3 that burn ligands, the mean absolute error was 1.68 eV (2.7% of the mean size) in ωB97M-V, 1.68 (2.7%) in ωB97M(2) and 0.32 (2.1%) in CCSD(T) (on the 1 that gave a value). No scored case had Rh or Ir. The double hybrid ωB97M(2) can break down on Ni and Co complexes: it gives 4.0 eV for Ni(CO)4 → Ni + 4 CO, over twice CCSD(T)'s 1.9. No scored case had Co.", "enthalpy_at_25_°C_eV": {"CCSD(T)": 7.62, "ωB97M-V": 7.48, "ωB97M(2)": 7.34}}}, "doses": [{"dose": "Ni(acac)2", "sum": "Ni(acac)2(g) + 4 O* → Ni(s) + 4 CO2(g) + 7 H2(g) + 3 C2*", "steps": [{"step": "Ni(acac)2(g) → Ni(acac)2*", "rev-vdW-DF2": [-2.17, 0.0, 3.7, 3.7, 3.6], "r²SCAN+rVV10": [-2.93, 0.0, 3.7, 3.7, 3.6], "optB88-vdW": [-2.18, 0.0, 3.7, 3.7, 3.6], "RPBE": [1.53, 1.53, -20.2, -17.4, -15.4]}, {"step": "Ni(acac)2* → Ni(CH3C(O)CHC(CH2)O)(acac)* + H*", "rev-vdW-DF2": [-0.3, 0.44, 10.3, 10.9, 11.4], "r²SCAN+rVV10": [-0.62, 0.17, 13.0, 13.1, 13.1], "optB88-vdW": [-0.28, 0.49, 9.8, 10.5, 11.0], "RPBE": [-0.27, 0.43, 10.5, 11.1, 11.5], "bonds_at_the_saddle": "C–H 1.45 Å", "log10_prefactor": 14.8}, {"step": "Ni(CH3C(O)CHC(CH2)O)(acac)* → Ni(acac)* + CH3C(O)CHC(CH2)O*", "rev-vdW-DF2": [0.56, 0.98, 3.1, 5.0, 6.2], "r²SCAN+rVV10": [0.72, 1.06, 2.3, 4.2, 5.6], "optB88-vdW": [0.54, 0.96, 3.4, 5.2, 6.4], "RPBE": [-0.55, 0.63, 6.8, 8.0, 8.8], "bonds_at_the_saddle": "Ni–O 2.53 Å", "log10_prefactor": 13.6}, {"step": "Ni(acac)* → Ni(CH3C(O)CHC(CH2)O)* + H*", "rev-vdW-DF2": [-0.26, 0.46, 8.8, 9.4, 9.8], "r²SCAN+rVV10": [-0.41, 0.36, 9.8, 10.2, 10.5], "optB88-vdW": [-0.16, 0.6, 7.3, 8.1, 8.7], "RPBE": [0.6, 1.32, -0.3, 1.8, 3.3], "bonds_at_the_saddle": "C–H 1.45 Å", "log10_prefactor": 13.4}, {"step": "Ni(CH3C(O)CHC(CH2)O)* → Ni* + CH3C(O)CHC(CH2)O*", "rev-vdW-DF2": [0.57, 0.85, 4.1, 5.7, 6.8], "r²SCAN+rVV10": [0.6, 0.94, 3.2, 4.9, 6.1], "optB88-vdW": [0.65, 0.84, 4.2, 5.8, 6.8], "RPBE": [0.79, 0.92, 3.3, 5.0, 6.2], "bonds_at_the_saddle": "Ni–O 2.52 Å", "log10_prefactor": 13.1}, {"step": "CH3C(O)CHC(CH2)O* → CH2C(O)CHC(CH2)O* + H*", "times": "2", "rev-vdW-DF2": [-0.03, 0.59, 7.7, 8.6, 9.2], "r²SCAN+rVV10": [-0.01, 0.77, 5.8, 7.0, 7.9], "optB88-vdW": [0.06, 0.66, 7.0, 8.0, 8.7], "RPBE": [0.25, 0.73, 6.3, 7.4, 8.2], "bonds_at_the_saddle": "C–H 1.47 Å", "log10_prefactor": 13.8}, {"step": "CH2C(O)CHC(CH2)O* → CH2C(O)CHCO* + CH2*", "times": "2", "rev-vdW-DF2": [0.37, 0.98, 4.1, 5.8, 7.0], "r²SCAN+rVV10": [0.48, 1.06, 3.2, 5.1, 6.4], "optB88-vdW": [0.49, 1.02, 3.7, 5.4, 6.7], "RPBE": [0.43, 0.96, 4.3, 5.9, 7.1], "bonds_at_the_saddle": "C–C 2.04 Å", "log10_prefactor": 14.4}, {"step": "CH2C(O)CHCO* → CH2C(CH)O* + CO*", "times": "2", "rev-vdW-DF2": [-0.39, 0.61, 7.4, 8.5, 9.2], "r²SCAN+rVV10": [-0.12, 0.84, 4.9, 6.4, 7.5], "optB88-vdW": [-0.4, 0.62, 7.3, 8.4, 9.2], "RPBE": [-0.54, 0.52, 8.3, 9.2, 9.9], "bonds_at_the_saddle": "C–C 1.86 Å", "log10_prefactor": 13.8}, {"step": "CH2C(CH)O* → CH2CO* + CH*", "times": "2", "rev-vdW-DF2": [-0.19, 0.53, 8.0, 9.0, 9.7], "r²SCAN+rVV10": [0.01, 0.6, 7.3, 8.4, 9.2], "optB88-vdW": [-0.16, 0.54, 7.9, 8.9, 9.6], "RPBE": [-0.27, 0.49, 8.5, 9.4, 10.0], "bonds_at_the_saddle": "C–C 1.92 Å", "log10_prefactor": 13.7}, {"step": "CH2CO* → CHCO* + H*", "times": "2", "rev-vdW-DF2": [-0.42, 0.43, 10.0, 10.6, 11.0], "r²SCAN+rVV10": [-0.39, 0.49, 9.4, 10.1, 10.6], "optB88-vdW": [-0.33, 0.55, 8.8, 9.6, 10.2], "RPBE": [-0.35, 0.49, 9.4, 10.0, 10.5], "bonds_at_the_saddle": "C–H 1.39 Å", "log10_prefactor": 14.4}, {"step": "CHCO* → CO* + CH*", "times": "2", "rev-vdW-DF2": [-0.83, 0.31, 10.2, 10.8, 11.2], "r²SCAN+rVV10": [-0.58, 0.49, 8.3, 9.2, 9.8], "optB88-vdW": [-0.88, 0.3, 10.3, 10.9, 11.2], "RPBE": [-0.91, 0.24, 10.9, 11.4, 11.7], "bonds_at_the_saddle": "C–C 1.80 Å", "log10_prefactor": 13.5}, {"step": "CO* + O* → CO2*", "times": "4", "rev-vdW-DF2": [1.13, 1.62, -3.8, -0.8, 1.4], "r²SCAN+rVV10": [1.22, 1.52, -2.7, 0.1, 2.1], "optB88-vdW": [1.07, 1.62, -3.7, -0.7, 1.4], "RPBE": [0.49, 1.59, -3.4, -0.5, 1.6], "bonds_at_the_saddle": "O–C 1.59 Å", "log10_prefactor": 13.5}, {"step": "CO2* → CO2(g)", "times": "4", "rev-vdW-DF2": [0.15, 0.15, 12.5, 12.6, 12.7], "r²SCAN+rVV10": [0.22, 0.22, 11.8, 12.0, 12.2], "optB88-vdW": [0.21, 0.21, 11.9, 12.1, 12.3], "RPBE": [-0.08, 0.0, 13.0, 13.1, 13.1], "log10_prefactor": 14.0}, {"step": "CH2* → CH* + H*", "times": "2", "rev-vdW-DF2": [-0.38, 0.29, 10.8, 11.2, 11.5], "r²SCAN+rVV10": [-0.29, 0.35, 10.0, 10.6, 11.0], "optB88-vdW": [-0.36, 0.31, 10.5, 10.9, 11.3], "RPBE": [-0.33, 0.32, 10.4, 10.9, 11.3], "bonds_at_the_saddle": "C–H 1.67 Å", "log10_prefactor": 13.7}, {"step": "2 CH* → C2H2*", "times": "3", "rev-vdW-DF2": [-0.32, 0.75, 5.0, 6.5, 7.4], "r²SCAN+rVV10": [-0.52, 0.66, 6.0, 7.3, 8.1], "optB88-vdW": [-0.28, 0.78, 4.6, 6.1, 7.2], "RPBE": [-0.31, 0.78, 4.7, 6.2, 7.2], "bonds_at_the_saddle": "C–C 1.90 Å", "log10_prefactor": 13.0}, {"step": "C2H2* → CHC* + H*", "times": "3", "rev-vdW-DF2": [0.31, 1.13, 2.9, 4.8, 6.1], "r²SCAN+rVV10": [0.29, 1.13, 2.9, 4.8, 6.2], "optB88-vdW": [0.34, 1.17, 2.4, 4.4, 5.8], "RPBE": [0.39, 1.24, 1.7, 3.9, 5.3], "bonds_at_the_saddle": "C–H 1.77 Å", "log10_prefactor": 14.7}, {"step": "CHC* → C2* + H*", "times": "3", "rev-vdW-DF2": [0.51, 1.3, 1.0, 3.1, 4.7], "r²SCAN+rVV10": [0.42, 1.28, 1.2, 3.3, 4.8], "optB88-vdW": [0.53, 1.35, 0.4, 2.6, 4.2], "RPBE": [0.57, 1.35, 0.4, 2.7, 4.3], "bonds_at_the_saddle": "C–H 1.46 Å", "log10_prefactor": 14.5}, {"step": "2 H* → H2*, with no saddle by assumption", "times": "7", "note": "Many starts of H2* fell apart as they relaxed on the learned potential PET-MAD, so the simulation lets it split and rejoin with no saddle, beside any path that has one. DFT didn't test that.", "reaction_energy_eV": {"rev-vdW-DF2": 0.82, "r²SCAN+rVV10": 0.85, "optB88-vdW": 0.79, "RPBE": 0.76}}, {"step": "H2* → H2(g)", "times": "7", "rev-vdW-DF2": [0.26, 0.26, 11.8, 12.2, 12.4], "r²SCAN+rVV10": [0.35, 0.35, 10.9, 11.4, 11.7], "optB88-vdW": [0.2, 0.2, 12.5, 12.7, 12.9], "RPBE": [0.0, 0.0, 13.0, 13.1, 13.1], "log10_prefactor": 14.4}, {"step": "Ni* → Ni(s)", "reaction_energy_eV": {"rev-vdW-DF2": -1.17, "r²SCAN+rVV10": -1.26, "optB88-vdW": -1.11, "RPBE": -1.05}}]}, {"dose": "H2O", "sum": "16 H2O(g) + 3 C2* → 6 CO2(g) + 16 H2(g) + 4 O*", "steps": [{"step": "H2O(g) → H2O*", "times": "16", "rev-vdW-DF2": [-0.44, 0.0, 5.3, 5.2, 5.2], "r²SCAN+rVV10": [-0.59, 0.0, 5.3, 5.2, 5.2], "optB88-vdW": [-0.46, 0.0, 5.3, 5.2, 5.2], "RPBE": [-0.05, 0.0, 3.5, 3.6, 3.8]}, {"step": "CO2* → CO2(g)", "times": "6", "values": "as above"}, {"step": "C2H2* → 2 CH*", "times": "3", "rev-vdW-DF2": [0.32, 1.07, 2.0, 4.0, 5.3], "r²SCAN+rVV10": [0.52, 1.18, 0.8, 2.9, 4.4], "optB88-vdW": [0.28, 1.07, 2.0, 4.0, 5.3], "RPBE": [0.31, 1.09, 1.8, 3.8, 5.2], "bonds_at_the_saddle": "C–C 1.90 Å", "log10_prefactor": 13.3}, {"step": "HCO* → CO* + H*", "times": "6", "rev-vdW-DF2": [-1.26, 0.21, 11.3, 11.7, 11.9], "r²SCAN+rVV10": [-1.22, 0.16, 11.8, 12.1, 12.2], "optB88-vdW": [-1.21, 0.25, 10.9, 11.3, 11.6], "RPBE": [-1.31, 0.22, 11.2, 11.6, 11.8], "bonds_at_the_saddle": "C–H 1.17 Å", "log10_prefactor": 13.5}, {"step": "C2* + H* → CHC*", "times": "3", "rev-vdW-DF2": [-0.51, 0.79, 5.5, 6.9, 7.9], "r²SCAN+rVV10": [-0.42, 0.86, 4.7, 6.3, 7.4], "optB88-vdW": [-0.53, 0.82, 5.1, 6.6, 7.6], "RPBE": [-0.57, 0.78, 5.6, 7.0, 7.9], "bonds_at_the_saddle": "C–H 1.46 Å", "log10_prefactor": 13.8}, {"step": "CHC* + H* → C2H2*", "times": "3", "rev-vdW-DF2": [-0.31, 0.82, 5.1, 6.6, 7.7], "r²SCAN+rVV10": [-0.29, 0.84, 4.9, 6.5, 7.6], "optB88-vdW": [-0.34, 0.83, 4.9, 6.5, 7.6], "RPBE": [-0.39, 0.85, 4.8, 6.3, 7.5], "bonds_at_the_saddle": "C–H 1.77 Å", "log10_prefactor": 13.8}, {"step": "2 H* → H2*, with no saddle by assumption", "times": "16", "values": "as above"}, {"step": "H2* → H2(g)", "times": "16", "values": "as above"}, {"step": "CO* + O* → CO2*", "times": "6", "values": "as above"}, {"step": "H2O* + O* → 2 OH*", "times": "16", "rev-vdW-DF2": [-0.25, 0.35, 8.7, 9.2, 9.6], "r²SCAN+rVV10": [-0.7, 0.13, 11.0, 11.1, 11.2], "optB88-vdW": [-0.26, 0.33, 8.9, 9.4, 9.8], "RPBE": [0.01, 0.45, 7.6, 8.3, 8.8], "bonds_at_the_saddle": "O–H 1.65 Å, H–O 1.02 Å", "log10_prefactor": 12.3}, {"step": "OH* → H* + O*", "times": "32", "rev-vdW-DF2": [-0.22, 1.03, 4.0, 5.6, 6.8], "r²SCAN+rVV10": [-0.03, 1.27, 1.5, 3.6, 5.0], "optB88-vdW": [-0.19, 1.09, 3.4, 5.1, 6.3], "RPBE": [-0.18, 1.05, 3.9, 5.5, 6.7], "bonds_at_the_saddle": "O–H 1.32 Å", "log10_prefactor": 14.7}, {"step": "CH* + O* → HCO*", "times": "6", "rev-vdW-DF2": [0.52, 1.46, -2.2, 0.5, 2.4], "r²SCAN+rVV10": [0.6, 1.5, -2.7, 0.2, 2.1], "optB88-vdW": [0.49, 1.47, -2.3, 0.4, 2.4], "RPBE": [0.38, 1.47, -2.3, 0.5, 2.4], "bonds_at_the_saddle": "C–O 1.78 Å", "log10_prefactor": 13.4}]}]}, "competing_reactions": {"fastest_steps_of_each_reactant_and_ligand": {"Ni(acac)2*": [{"step": "Ni(acac)2* → Ni(CH3C(O)CHC(CH2)O)(acac)* + H*", "values": "as above"}, {"step": "Ni(acac)2* → Ni(acac)* + acac*", "note": "Its lowest proposed path only rose, with no saddle, so the barrier is a lower bound for that path.", "rev-vdW-DF2": [0.31, 0.6, 7.4, 8.6, 9.4], "r²SCAN+rVV10": [0.21, 0.39, 9.7, 10.5, 11.1], "optB88-vdW": [0.26, 0.52, 8.3, 9.3, 10.0], "RPBE": [-0.87, 0.25, 11.2, 11.7, 12.1], "log10_prefactor": 13.9}, {"step": "Ni(acac)2* + H* → Ni(acac)* + Hacac*", "note": "Its top is the highest of several saddles.", "rev-vdW-DF2": [0.78, 1.18, 0.7, 3.1, 4.9], "r²SCAN+rVV10": [0.92, 1.28, -0.3, 2.3, 4.2], "optB88-vdW": [0.71, 1.09, 1.6, 3.9, 5.5], "RPBE": [-0.58, 0.56, 7.3, 8.6, 9.5], "bonds_at_the_saddle": "Ni–O 2.45 Å, O–H 0.99 Å", "log10_prefactor": 13.6}, {"step": "Ni(acac)2* → Ni(acac)2(g)", "rev-vdW-DF2": [2.17, 2.17, -2.7, 1.5, 4.3], "r²SCAN+rVV10": [2.93, 2.93, -10.7, -5.2, -1.3], "optB88-vdW": [2.18, 2.18, -2.7, 1.4, 4.3], "RPBE": [-1.53, 0.0, 13.0, 13.1, 13.1], "log10_prefactor": 20.6}], "H2O*": [{"step": "H2O* → H2O(g)", "rev-vdW-DF2": [0.44, 0.44, 10.6, 11.2, 11.6], "r²SCAN+rVV10": [0.59, 0.59, 9.0, 9.9, 10.5], "optB88-vdW": [0.46, 0.46, 10.4, 11.0, 11.5], "RPBE": [0.05, 0.05, 13.0, 13.1, 13.1], "log10_prefactor": 15.1}, {"step": "acac* + H2O* → Hacac* + OH*", "rev-vdW-DF2": [0.0, 0.21, 10.8, 10.9, 11.0], "r²SCAN+rVV10": [-0.03, 0.21, 10.8, 10.9, 11.0], "optB88-vdW": [0.0, 0.22, 10.7, 10.8, 10.9], "RPBE": [0.11, 0.37, 9.1, 9.5, 9.8], "bonds_at_the_saddle": "O–H 1.20 Å, O–H 1.22 Å", "log10_prefactor": 12.7}, {"step": "H2O* + O* → 2 OH*", "values": "as above"}], "acac*": [{"step": "acac* + H2O* → Hacac* + OH*", "values": "as above"}, {"step": "acac* → CH3C(O)CHC(CH2)O* + H*", "rev-vdW-DF2": [-0.05, 0.72, 7.3, 8.4, 9.2], "r²SCAN+rVV10": [-0.11, 0.85, 5.8, 7.2, 8.2], "optB88-vdW": [0.0, 0.74, 7.0, 8.2, 9.0], "RPBE": [0.05, 0.65, 7.9, 8.9, 9.7], "bonds_at_the_saddle": "C–H 1.47 Å", "log10_prefactor": 14.7}]}, "the_precursor_alone": {"about": "One dose and purge of the precursor on the clean face at 400 °C, in rev-vdW-DF2's simulation.", "gases_given_off_less_taken_up_per_nm2": {"H2(g)": 11, "CO(g)": 6.3, "Ni(acac)2(g)": -1.6, "CH2CO(g)": 0.056}, "left_on_each_nm2": {"C2*": 4.7, "C*": 0.093}, "one_of_its_routes": "Ni(acac)2(g) → Ni(s) + 4 CO(g) + 7 H2(g) + 3 C2*", "steps": [{"step": "Ni(acac)2(g) → Ni(acac)2*", "values": "as above"}, {"step": "Ni(acac)2* → Ni(CH3C(O)CHC(CH2)O)(acac)* + H*", "values": "as above"}, {"step": "Ni(CH3C(O)CHC(CH2)O)(acac)* → Ni(acac)* + CH3C(O)CHC(CH2)O*", "values": "as above"}, {"step": "Ni(acac)* → Ni(CH3C(O)CHC(CH2)O)* + H*", "values": "as above"}, {"step": "Ni(CH3C(O)CHC(CH2)O)* → Ni* + CH3C(O)CHC(CH2)O*", "values": "as above"}, {"step": "CH3C(O)CHC(CH2)O* → CH2C(O)CHC(CH2)O* + H*", "times": "2", "values": "as above"}, {"step": "CH2C(O)CHC(CH2)O* → CH2C(O)CHCO* + CH2*", "times": "2", "values": "as above"}, {"step": "CH2C(O)CHCO* → CH2C(CH)O* + CO*", "times": "2", "values": "as above"}, {"step": "CH2C(CH)O* → CH2CO* + CH*", "times": "2", "values": "as above"}, {"step": "CH2CO* → CHCO* + H*", "times": "2", "values": "as above"}, {"step": "CHCO* → CO* + CH*", "times": "2", "values": "as above"}, {"step": "CO* → CO(g)", "times": "4", "rev-vdW-DF2": [2.01, 2.01, -4.7, -1.1, 1.4], "r²SCAN+rVV10": [2.03, 2.03, -4.9, -1.3, 1.2], "optB88-vdW": [1.93, 1.93, -3.9, -0.4, 2.0], "RPBE": [1.48, 1.48, 1.0, 3.6, 5.4], "log10_prefactor": 16.5}, {"step": "CH2* → CH* + H*", "times": "2", "values": "as above"}, {"step": "2 CH* → C2H2*", "times": "3", "values": "as above"}, {"step": "C2H2* → CHC* + H*", "times": "3", "values": "as above"}, {"step": "CHC* → C2* + H*", "times": "3", "values": "as above"}, {"step": "2 H* → H2*, with no saddle by assumption", "times": "7", "values": "as above"}, {"step": "H2* → H2(g)", "times": "7", "values": "as above"}, {"step": "Ni* → Ni(s)", "values": "as above"}]}, "by_thermodynamics": {"about": "Each reactant's most favourable overall reaction by itself or with the film, whatever its rate, among the calculated solids and this network's gases, by rev-vdW-DF2's free energy at 300 °C.", "Ni(acac)2": {"reaction": "Ni(acac)2(g) → Ni(s) + 9/2 C(s) + 2 CO2(g) + 7/2 CH4(g)", "electronic energy, and free energy at 200, 300 and 400 °C with each gas at 1 bar, in eV": {"rev-vdW-DF2": [-2.75, -5.83, -6.41, -6.97], "r²SCAN+rVV10": [-2.54, -5.63, -6.2, -6.77], "optB88-vdW": [-2.71, -5.79, -6.37, -6.93], "RPBE": [-3.05, -6.14, -6.71, -7.27]}, "agreement": "The functionals agree on the sign at 300 °C, where they differ by up to 0.51 eV, or 8% of its mean size."}, "H2O": "none"}, "decomposition_in_the_gas": {"method": "Single points in Gaussian bases in our DFT code, on PBE0-D3(BJ) structures, for the single steps that a search with the learned potential OrbMol-v2 found likeliest. Saddles have transition-state theory's rates, and bonds that break without one a ceiling, from rejoining at every collision. The rates are for 10 Pa of the vapour in 100 Pa of N2, and are forward ones alone, so less is lost where the products rejoin. Surfaces, chains and routes of several steps aren't counted, and can be far faster. Against 5 measured rates of silanes' and aluminium alkyls' eliminations at high pressure, the rates were off by a mean factor of 18.1 in ωB97M-V, 19.8 in PBE0-D3(BJ) and 86.0 in r²SCAN-D4. As free-energy barriers, in ωB97M-V, 8 differences between them of over 0.2 eV (0.68 on average) were 29% off, and 100% had the right sign. So ωB97M-V missed our pass mark (tenfold, with differences under 50% off and 85% right in sign). No transition metal's rate was checked, nor the slowing at low pressure. These rates aren't in the simulation.", "Ni(acac)2": {"fastest_at_400_°C": "Ni(acac)2 → Ni(acac)(CH3) + CH3C(O)CHCO", "doubts": ["Some of these results are doubtful; see the notes after them."], "log10 of a ceiling on the calculated channels' forward rate per second at 200, 300 and 400 °C": {"ωB97M-V": [-10.2, -6.0, -3.0], "PBE0-D3(BJ)": [-9.4, -5.3, -2.4], "r²SCAN-D4": [-10.0, -4.3, -0.3], "ωB97M(2)": [-12.4, -6.2, -1.9], "CCSD(T)": [-10.5, -4.7, -0.6]}, "notes_on_the_results": {"doubts": ["The fastest channel, Ni(acac)2 → Ni(acac)(CH3) + CH3C(O)CHCO, needs a change of spin, so its real rate may be lower by many powers of ten.", "ωB97M-V's barrier of Ni(acac)2 → Ni(acac)(CH3) + CH3C(O)CHCO is 31 kJ/mol above CCSD(T)'s 192 (both electronic), so the main value is unsure."]}}, "H2O": {"fastest_at_400_°C": "H2O → OH + H", "log10 of a ceiling on the calculated channels' forward rate per second at 200, 300 and 400 °C": {"ωB97M-V": [-45.4, -36.0, -29.4], "PBE0-D3(BJ)": [-44.1, -35.0, -28.5], "r²SCAN-D4": [-44.1, -34.9, -28.5], "ωB97M(2)": [-45.7, -36.3, -29.6], "CCSD(T)": [-45.7, -36.3, -29.6]}}}}, "simulated_growth": {"about": "Simulated every 25 °C. Growth is the metal's atoms a nm² in the last cycle, and counts from 0.15. It's unlimited, as in chemical vapour deposition, if it's over 30 or if a dose of the precursor by itself still deposits over a quarter as much after 200 to 1,900 s of it, on the shared steps, which lack any traps or routes that this cycle's add. That deposit may then still be changing, by tenfold or more. What one reactant deposits otherwise is named at about that share, and etching is a net loss of the metal. Such rates assume an endless supply of gas. Self-limited growth needn't be saturated, since the cycle may clear the residues that stop a reactant by itself. A window is where growth is self-limited, the metal's share of the deposit is within 9 at.% of the film's, the precursor doesn't go on depositing with its residues, and no foreign solid is named. One is named only if it's favoured at the end of every dose (in unlimited growth, of the precursor's), among the elements and the incomplete set of compounds, nearly all binary, that were calculated. The face also has to hold over one atom a nm² of each of its foreign elements, even if only in whole ligands, so a solid may be favoured within a window too. Of several, the one that gains most for each of its atoms is named, though another may be more stable. Where the cycles swing, and no solid passes that test in all of them, one that passes it in over half of them is named. All four functionals put every checked deposition from a halide, a carbonyl or RuO4 too far uphill, by about half of its enthalpy's mean size, so a lack of growth, or etching, may be false even where they agree.", "doubt": "With no Hubbard U, rev-vdW-DF2 forms NiO from its elements with a static energy of -1.50 eV, 40% less in size than r²SCAN+rVV10's -2.51, so it may miss an oxide. The precursor's carbon has no sink in the model's main runs, so any that stays shuts the face, and limits the growth by assumption. A lack of deposition by the precursor alone, or a window's upper end, is therefore no sign that it's stable. In the other limit, if its carbon can also become graphite with no barrier, which may be too easy, the precursor alone first goes on depositing at 225 °C in rev-vdW-DF2. Only bare C atoms and chains become graphite, so any other fragments can jam the face, and delay that by over 100 K. At 175 °C in r²SCAN+rVV10 the cycles don't settle, but swing, and their mean is given. Such swings need the model's uniform layer, and may not be real. Whether rev-vdW-DF2 has a window rests on which adsorbates are assumed to crowd each other.", "rev-vdW-DF2": {"outcomes": {"50 to 175 °C": "no growth of Ni, with solid C favoured", "200 to 225 °C": "self-limited growth, with solid C favoured", "250 to 650 °C": "self-limited growth"}, "°C": [100, 150, 200, 250, 300, 350, 400], "Ni in a cycle": [0, 0.011, 0.24, 1.4, 1.7, 2.2, 2.6], "Ni from the precursor alone, with no sink for its carbon": [0, 0, 0, 0, 0, 0, 0], "Ni from the precursor alone, if its residues can form solids, and its carbon graphite, with no barrier": [0, 0, 0.069, 2.1, 30, 280, 1900], "C left in broken ligands by its first dose": [9.5, 9.5, 9.4, 9.0, 9.5, 9.5, 9.5], "at_175_°C_where_the_cycles_give_no_growth": {"left_on_each_nm2": {"O*": 6.0, "CHC*": 3.5, "C2H2*": 0.73, "CO*": 0.34}, "most_limiting_step": "OH* → H* + O*, in the dose and purge of H2O. Its barrier on the bare face is 1.03 eV. Made ten times faster both ways, it raises the growth a few cycles later from 0.062 to 0.1, the most of 18 tried that pile up no residue. Over the last 20 of 200 more cycles the mean growth is 0.1 with that haste, and 0.062 without."}}, "r²SCAN+rVV10": {"outcomes": {"50 to 175 °C": "no growth of Ni, with solid C favoured", "200 to 225 °C": "self-limited growth, with solid C favoured", "250 to 650 °C": "self-limited growth"}, "°C": [100, 150, 200, 250, 300, 350, 400], "Ni in a cycle": [0, 0, 0.32, 1.6, 1.6, 1.8, 2.4], "Ni from the precursor alone, with no sink for its carbon": [0, 0, 0, 0, 0, 0, 0], "Ni from the precursor alone, if its residues can form solids, and its carbon graphite, with no barrier": [0, 0.014, 0.41, 8.4, 110, 990, 6300], "still_changing_in_the_last_cycle": "100 °C", "where_the_layer_swings_from_cycle_to_cycle_so_that_the_last_ones'_mean_is_given": "175 °C", "C left in broken ligands by its first dose": [8.1, 9.5, 9.5, 9.5, 9.5, 9.5, 9.5], "at_175_°C_where_the_cycles_give_no_growth": {"left_on_each_nm2": {"O*": 6.6, "CHC*": 3.2, "C2H2*": 1.3, "C2*": 0.16}}}, "optB88-vdW": {"outcomes": {"50 to 175 °C": "no growth of Ni, with solid C favoured", "200 to 225 °C": "self-limited growth, with solid C favoured", "250 to 650 °C": "self-limited growth"}, "°C": [100, 150, 200, 250, 300, 350, 400], "Ni in a cycle": [0, 0.0078, 0.2, 1.7, 1.9, 2.6, 3.1], "Ni from the precursor alone, with no sink for its carbon": [0, 0, 0, 0, 0, 0, 0], "Ni from the precursor alone, if its residues can form solids, and its carbon graphite, with no barrier": [0, 0.018, 0.35, 8.0, 100, 850, 5300], "C left in broken ligands by its first dose": [9.7, 9.5, 9.4, 9.4, 9.5, 9.5, 9.5], "at_175_°C_where_the_cycles_give_no_growth": {"left_on_each_nm2": {"O*": 5.6, "CHC*": 3.7, "CO*": 0.6, "C2H2*": 0.41}, "most_limiting_step": "OH* → H* + O*, in the dose and purge of H2O. Its barrier on the bare face is 1.09 eV. Made ten times faster both ways, it raises the growth a few cycles later from 0.05 to 0.17, the most of 24 tried that pile up no residue. Over the last 20 of 200 more cycles the mean growth is 0.17 with that haste, and 0.05 without."}}, "RPBE": {"outcomes": {"50 to 650 °C": "no growth of Ni"}, "°C": [100, 150, 200, 250, 300, 350, 400], "Ni in a cycle": [0, 0, 0, 0, 0, 0, 0], "Ni from the precursor alone, with no sink for its carbon": [0, 0, 0, 0, 0, 0, 0], "Ni from the precursor alone, if its residues can form solids, and its carbon graphite, with no barrier": [0, 0, 0, 0, 0, 0, 0], "C left in broken ligands by its first dose": [0, 0, 0, 0, 0, 0, 0], "at_400_°C_where_the_cycles_give_no_growth": {"left_on_each_nm2": {"O*": 4.8}}}, "rev-vdW-DF2, if every adsorbate crowds every other": {"50 to 175 °C": "no growth of Ni, with solid C favoured", "200 to 275 °C": "no growth of Ni", "300 °C": "no growth of Ni, with solid C favoured", "325 to 400 °C": "no growth of Ni, with solid NiO favoured", "425 to 650 °C": "no growth of Ni"}}, "one_simulated_cycle": {"about": "Cycle 4 of rev-vdW-DF2's simulation at 325 °C, on each nm². Only the largest amounts are given.", "doses": [{"dose": "Ni(acac)2", "gases_given_off_less_taken_up": {"H2(g)": 12, "CO(g)": 6.8, "CO2(g)": 3.2, "Ni(acac)2(g)": -1.9, "H2O(g)": 0.56, "CH2CO(g)": 0.059}, "left_after_its_purge": {"C2*": 3.7, "O*": 2.6, "CHC*": 0.52, "C*": 0.068}}, {"dose": "H2O", "gases_given_off_less_taken_up": {"H2(g)": 23, "H2O(g)": -23, "CO2(g)": 7.7, "CO(g)": 0.85}, "left_after_its_purge": {"O*": 8.9}}]}, "simulated_window_up_to_400_°C": {"rev-vdW-DF2": "250 to 400 °C", "r²SCAN+rVV10": "250 to 400 °C", "optB88-vdW": "250 to 400 °C", "RPBE": "none", "agreement": "The functionals disagree on whether there is one.", "rev-vdW-DF2, if every adsorbate crowds every other": "none", "what the precursor's own deposition leaves of each window if its carbon can also become graphite with no barrier": {"rev-vdW-DF2": "none", "r²SCAN+rVV10": "none", "optB88-vdW": "none"}, "caveat": "Within rev-vdW-DF2's window, a long dose of the precursor by itself favours solid C. It might go on decomposing on that solid, which the model can't show, so a real window may end far lower.", "solids_within_a_cycle": "At 325 °C rev-vdW-DF2 favours solid C after Ni(acac)2, by 0.95 eV an atom. The model keeps such atoms on top, for another dose to remove, so a real film may be less pure, or that solid.", "self-limited growth, without the window's other conditions": {"rev-vdW-DF2": "200 to 400 °C", "r²SCAN+rVV10": "200 to 400 °C", "optB88-vdW": "200 to 400 °C", "RPBE": "none"}}}